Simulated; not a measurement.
{"formula": "Mn2Si4O11", "space_group": "P-1", "property": "magnetic ground state among collinear orders", "method": {"name": "r²SCAN+U (U = 1.7 eV on Mn)", "program": "dft", "known_error": "On oxides and halides with a U in our tests, it told rightly whether a magnet has a net moment or is an antiferromagnet in 158 of 184, missed measured ordered moments by 0.3 μB on average, and gave an order to 10 of 11 that really have none. Its competing phases and elements may have used any of our builds. Put on one zero, their energies agreed within 0.13 meV per atom in nine of ten, but about one magnetic run in fifty ended in another state."}, "notes": ["The moments are spins alone, and a site's is that within a sphere whose radius is about 0.4 of its atom's shortest bond.", "A label such as Mn1 counts that element's sites, in the structure's order.", "In our tests on oxides, the gap in r²SCAN with a U missed measured ones by 0.5 eV on average, and was about as often too wide as too narrow."], "caution": "Some of these results are doubtful; see the notes after them.", "values": {"magnetic_order": "ferrimagnetic", "kind_of_order_is_decided_in_this_method": true, "net_moment_μB_per_formula_unit": 0.0, "site_moments_μB": {"Mn1": 3.21, "Mn2": -3.19, "O4": -0.04, "O5": 0.03, "O7": -0.04, "O8": 0.04}, "list_of_orders": [{"order": "the ground state's order (spins opposed in all of the Mn1–Mn2 pairs at 3.09 Å, all at 3.46 Å, none of the Mn2–Mn2 pairs at 5.14 Å and all of the Mn1–Mn2 pairs at 6.20 Å)", "energy_meV_per_magnetic_atom": -7.2}, {"order": "spins opposed in all of the Mn1–Mn2 pairs at 3.09 Å, none at 3.46 Å, all of the Mn2–Mn2 pairs at 5.14 Å and all of the Mn1–Mn2 pairs at 6.20 Å", "energy_meV_per_magnetic_atom": -7.2}, {"order": "spins opposed in all of the Mn1–Mn2 pairs at 3.09 Å, none at 3.46 Å, none of the Mn2–Mn2 pairs at 5.14 Å and all of the Mn1–Mn2 pairs at 6.20 Å", "energy_meV_per_magnetic_atom": -7.2}, {"order": "parallel spins", "energy_meV_per_magnetic_atom": 0}]}, "structure": {"cell": {"a": 7.099, "b": 7.491, "c": 8.339, "alpha": 97.35, "beta": 104.09, "gamma": 110.37}, "sites": [["Mn", "2i", 0.1339, 0.3731, 0.1092], ["Mn", "2i", 0.3542, 0.6256, 0.8913], ["Si", "2i", 0.0584, 0.7991, 0.2879], ["Si", "2i", 0.2189, 0.0176, 0.8897], ["Si", "2i", 0.2283, 0.3778, 0.521], ["Si", "2i", 0.4867, 0.7956, 0.294], ["O", "2i", 0.0018, 0.9697, 0.2116], ["O", "2i", 0.0095, 0.233, 0.5455], ["O", "2i", 0.0795, 0.4016, 0.8695], ["O", "2i", 0.1556, 0.8047, 0.9365], ["O", "2i", 0.1915, 0.4252, 0.3378], ["O", "2i", 0.3067, 0.8561, 0.3363], ["O", "2i", 0.3224, 0.5776, 0.6671], ["O", "2i", 0.3459, 0.2105, 0.0479], ["O", "2i", 0.3675, 0.0256, 0.7687], ["O", "2i", 0.3815, 0.257, 0.5479], ["O", "2i", 0.3849, 0.6057, 0.1281]], "relaxed_in": "r²SCAN+U (U = 1.7 eV on Mn)", "starting_structure": "a calculated one from the Materials Project"}, "ground_state": {"method": "r²SCAN+U", "program": "dft", "energy_above_hull_meV_per_atom": 80}, "notes_on_the_results": {"notes": ["By their coarse meshes of k-points, the list's energies can be several meV off.", "Its opposed Mn moments are equal, as in an antiferromagnet, and it counts as ferrimagnetic only because no symmetry relates their sites. Spins are opposed in all of the Mn1–Mn2 pairs at 3.09 Å and in all at 3.47 Å.", "This is the lowest state found from 34 collinear starts. The list's distances and energies, per Mn, are from rougher runs with fewer k-points, on the structure relaxed from parallel spins. With the two compared states relaxed and with the full k-points, this state lies 7.5 meV per Mn below parallel spins. The list leaves out further states, from −7.1 up.", "The electrons with a U may settle in several states, and this is the lowest that a search found in this cell."]}}